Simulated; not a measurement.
{"formula": "TaVSe3", "space_group": "C2/m", "property": "orbital make-up of the electronic states", "method": {"name": "r²SCAN+rVV10, with Löwdin's projections of the states", "program": "our DFT code", "known_error": "In our tests on 61 crystals, our DFT code and VASP agreed within 0.05 eV on a centre and 1 point on a share nine times in ten, but another choice of orbitals often changes a share by 10 to 60% of itself, and typically moves a centre by 0.1 eV, or by 0.3 for an early metal's d and 0.7 for a metal's p."}, "notes": ["Our DFT code projects the states on free atoms' orbitals, made orthogonal by Löwdin's method, and our own script averages over energy, so counts and shares are approximate.", "A shell's centre is the mean energy of the middle 80% of its filled states, over all its element's atoms, and its marks are the means around their 10% and 90% points. Its count includes its share of the bonds, so a formally empty shell has one too.", "Energies are from the Fermi level, and states are counted down to −17 eV. A shell may have gaps between its marks, so its centre is a mean and needn't be a level. Weight in a distant band can pull a mark far out, and the centre too.", "Densities of states are of both spins, and are converged to about 5%, except beside narrow peaks and in dips. Those at the Fermi level are averaged over about 0.1 eV, so beside a steep edge they take in its tail.", "The rest of the states lies in shells that aren't named, such as most elements' outer s, or in no orbital, as between the atoms. Most metals' empty p shells aren't projected on, so their neighbours' counts and shares take in part of that weight.", "These states are calculated without spin–orbit coupling, which would split Se 4p and Ta 5d."], "caution": "The crystal's structure or ground state is in some doubt; see the notes after the results.", "structure": {"cell": {"a": 13.273, "b": 3.259, "c": 11.716, "beta": 123.93}, "sites": [["Ta", "4i", 0.089, 0, 0.1452], ["V", "4i", 0.255, 0, 0.608], ["Se", "4i", 0.0898, 0, 0.3628], ["Se", "4i", 0.3211, 0, 0.3004], ["Se", "4i", 0.3942, 0, 0.0264]], "relaxed_in": "r²SCAN+rVV10", "starting_structure": "a calculated one from the Open Quantum Materials Database"}, "values": {"filled_shells": {"Ta 5d": {"electrons_per_atom": 4.0, "centre_eV": -2.94, "lower_mark_eV": null, "upper_mark_eV": -0.6}, "V 3d": {"electrons_per_atom": 3.9, "centre_eV": -2.19, "lower_mark_eV": -5.5, "upper_mark_eV": -0.5}, "Se 4p": {"electrons_per_atom": 4.4, "centre_eV": -3.7, "lower_mark_eV": -5.8, "upper_mark_eV": -1.7}}, "states_at_the_fermi_level_per_eV_per_atom": 0.17, "mean_states_per_eV_per_atom_in_ranges_from_the_fermi_level": {"−1.5 to 0 eV": 0.57, "−0.3 to 0 eV": 0.17, "0 to 0.3 eV": 0.45, "0 to 1.5 eV": 0.55}, "shares_at_the_fermi_level_percent": {"V 3d": 56, "Ta 5d": 21, "Se 4p": 19, "the rest": 3}, "states_at_the_fermi_level_per_eV_per_atom_of_its_element": {"Ta 5d": 0.18, "V 3d": 0.47, "Se 4p": 0.053}}, "ground_state": {"method": "r²SCAN+rVV10", "program": "our DFT code", "energy_above_hull_meV_per_atom": 150, "magnetic_order": "antiferromagnetic"}, "notes_on_the_results": {"notes": ["Part of Ta 5d lies far down, among the s bands, which pull its lower mark down to −8.5 eV, so that isn't given as a value.", "Within 1.5 eV of the Fermi level the density of states, per eV and atom and averaged over about 0.1 eV, is highest (0.98) at −1.25 eV. It stays above half of that from −1.43 to −0.43 eV. Within 1.5 eV of the Fermi level it is lowest (0.13) at −0.10 eV.", "The remaining notes are on the crystal's structure and ground state.", "DFT often gives a metal weak moments that the real one lacks, so this one's may not be real.", "The ground state's bands, in r²SCAN+rVV10, touch or overlap only slightly, and that functional can close a real gap."]}, "run_times": {"this_property": ["Our DFT code, r²SCAN+rVV10 single point with density of states (20 atoms, 363 k-points, 2,000-point k-mesh for the density of states, spin-polarised): 10 min on 16 vCPUs (AMD EPYC)."]}}